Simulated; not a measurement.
{"formula": "V2AlC", "space_group": "P6_3/mmc", "property": "the elastic constants, and the bulk, shear and Young's moduli", "method": {"name": "small strains, starting from the crystal as relaxed in LAK", "program": "VASP 6.6.1", "run_in": "LAK", "as_run": ["VASP strained the relaxed crystal, in LAK."], "in_general": "The cell is strained slightly along each independent direction, its atoms are relaxed, and the elastic constants are read from the stresses, in the ground state's own method and magnetic order. The moduli are Hill's means for a dense polycrystal at 0 K. They say how a perfect crystal gives at first, and nothing of when it yields or breaks. Our DFT code, VASP or ABINIT gives the forces and stresses, and our own scripts fit the constants to them. Outside our DFT code they also relax the atoms, and they correct VASP's stress for its cutoff."}, "notes": ["VASP strained the relaxed crystal, in LAK."], "structure": {"cell": {"a": 2.898, "c": 13.219}, "sites": [["V", "4f", "1/3", "2/3", 0.5862], ["Al", "2c", "1/3", "2/3", 0.25], ["C", "2a", 0, 0, 0]], "relaxed_in": "LAK", "starting_structure": "a calculated one from the Materials Project"}, "values": {"bulk_modulus_in_GPa": 187, "shear_modulus_in_GPa": 138, "Young's_modulus_in_GPa": 332}, "notes_on_the_results": {"notes": ["Elastic constants in GPa (atoms relaxed under strains of about 2%, x along a and y in the plane of a and b): C₁₁ = 353, C₁₂ = 94.3, C₁₃ = 110, C₃₃ = 350, C₄₄ = 159.", "A polycrystal, by Hill's mean: bulk modulus 187 GPa, shear modulus 138 GPa, Young's modulus 332 GPa, Poisson's ratio 0.20."]}, "run_times": {"this_calculation": ["The learned potential PET-OMat, finite-difference Hessian to precondition DFT's relaxation, 4 runs (8 atoms): 9 to 10 s each on 4 vCPUs (AMD EPYC), summing to 38 s.", "VASP, LAK relaxation in a fixed cell for the elastic constants, 2 runs (8 atoms, 2,645 k-points, 3 steps): 7.5 to 9.0 min each on 16 vCPUs (AMD EPYC).", "VASP, LAK relaxation in a fixed cell for the elastic constants, 2 runs (8 atoms, 2,645 k-points): 17 min (3 steps) and 23 min (4 steps) on 32 vCPUs (Intel Xeon).", "Together these used 26 vCPU-hours."]}}